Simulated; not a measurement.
{"formula": "C4H10N12O2", "space_group": "Cc", "property": "band gap", "method": {"name": "HSE06, without phonons or spin–orbit coupling, but for the values that name the coupling", "program": "dft", "known_error": ""}, "notes": ["Coordinates of k are in the reciprocal axes of the conventional cell."], "values": {"band_gap_eV": 3.95, "gap_type": "indirect", "valence_top_at": "zone-boundary point k = (0.5, 0.5, 0)", "conduction_bottom_at": "zone-boundary point k = (0, 1, 0)", "least_direct_gap_eV": 4.09, "least_direct_gap_at": "zone-boundary point k = (0, 1, 0)", "band_gap_with_spin_orbit_eV": 3.95}, "structure": {"cell": {"a": 4.586, "b": 17.277, "c": 12.688, "beta": 93}, "sites": [["C", "4a", 0, 0.0234, 0], ["C", "4a", 0.1039, 0.271, 0.7252], ["C", "4a", 0.2018, 0.0808, 0.9679], ["C", "4a", 0.3464, 0.084, 0.8696], ["H", "4a", 0.0361, 0.1589, 0.7006], ["H", "4a", 0.0797, 0.3057, 0.1007], ["H", "4a", 0.1276, 0.3863, 0.7534], ["H", "4a", 0.1417, 0.1385, 0.3189], ["H", "4a", 0.1516, -0.0036, 0.7816], ["H", "4a", 0.3031, 0.2994, 0.2909], ["H", "4a", 0.3093, 0.2238, 0.5195], ["H", "4a", 0.3994, 0.134, 0.4133], ["H", "4a", 0.4162, 0.3253, 0.6444], ["H", "4a", 0.436, 0.0447, 0.7233], ["O", "4a", 0.4209, 0.4346, 0.6757], ["O", "4a", 0.4843, 0.1789, 0.9709], ["N", "4a", 0.0216, 0.3556, 0.3737], ["N", "4a", 0.0413, 0.3352, 0.7778], ["N", "4a", 0.2061, 0.4578, 0.0958], ["N", "4a", 0.2205, 0.425, 0.0028], ["N", "4a", 0.2885, 0.1395, 0.0269], ["N", "4a", 0.3145, 0.0362, 0.787], ["N", "4a", 0.3259, 0.2729, 0.6608], ["N", "4a", 0.3214, 0.1662, 0.3506], ["N", "4a", 0.365, 0.2089, 0.5955], ["N", "4a", 0.3812, 0.48, 0.5955], ["N", "4a", 0.3987, 0.4637, 0.9422], ["N", "4a", 0.4547, 0.2939, 0.2356]], "relaxed_in": "r²SCAN+rVV10", "starting_structure": "a measured one from the Crystallography Open Database"}, "ground_state": {"method": "r²SCAN+rVV10", "program": "dft", "energy_above_hull_meV_per_atom": 366, "band_gap_eV": 2.99, "magnetic_order": "none"}, "notes_on_the_results": {"notes": ["Spin–orbit coupling doesn't change the gap in r²SCAN on this structure, and so is taken not to change HSE06's.", "The remaining notes are on the crystal's structure and ground state.", "Its volume ends 6% smaller than in the measured structure from which it began. The calculation leaves out thermal and zero-point expansion."]}, "run_times": {"this_property": ["HSE06 single point with band energies (56 atoms, 20 k-points, bands at 4 k-points): 76 s on 16 vCPUs (Intel Xeon).", "r²SCAN single point, 2 runs (56 atoms): 17 s (20 k-points) and 29 s (96 k-points) on 16 vCPUs (Intel Xeon).", "r²SCAN single point with band energies, 3 runs (56 atoms, 20 k-points): from 9 s (bands at 15 k-points) to 37 s (bands at 61 k-points) on 16 vCPUs, summing to 78 s.", "r²SCAN+SOC single point with band energies (56 atoms, 20 k-points, with a search for the band edges over many further k-points): 2.7 min on 16 vCPUs (Intel Xeon).", "Together these used 97 vCPU-minutes.", "Of these, the runs added for a study of the band edges with spin–orbit coupling (methods run: r²SCAN, r²SCAN+SOC) used 77 vCPU-minutes.", "A calculation may also rest on runs that weren't added for it."]}}